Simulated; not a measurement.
{"formula": "SrNiPN", "space_group": "P4/nmm", "property": "optical response and colour of a metal", "method": {"name": "r²SCAN", "program": "dft", "known_error": "In our tests on 21 metals, its reflectance near 633 nm missed the measured one by 4 percentage points in the median, but by 19 to 28 in copper, TiN and AuAl₂, and in an earlier test by 38 in VN."}, "notes": ["The spectrum is that of independent particles, without local fields or spin–orbit coupling. The free electrons' damping isn't calculated, but taken as 0.1 eV. The transitions between bands are smeared by 0.1 eV, and their lifetimes, which would smooth peaks and dips, are left out.", "A reflectance is a flat surface's at normal incidence, and the colour is that of its mirror reflection in daylight. They and ε are means over polarisations. The film is free-standing and has that mean ε, and the sunlight is AM1.5G. The sphere is far smaller than the wavelength, and a value for a range is a mean over photon energy. The dip is the lowest clear local minimum from 390 to 750 nm, and its place is only rough.", "The lowest plasmon is taken as the first energy at which ε₁ rises through zero with an ε₂ under 2, or under 5 if that zero is sharp. The strongest peak of energy loss can lie far higher."], "values": {"unscreened_plasma_energy_of_free_electrons_eV": 3.63, "least_unscreened_plasma_energy_over_polarisations_eV": 1.75, "polarisation_of_plasmon_and_onset": "across c", "lowest_plasmon_eV": 1.67, "interband_onset_eV": null, "width_of_clear_window_above_plasmon_eV": 0.12, "reflectance_percent": {"450 nm": 25, "550 nm": 23, "633 nm": 17, "650 nm": 15}, "permittivity_at_633_nm": {"ε1": 5.5, "ε2": 1.8}, "dip_in_reflectance": {"wavelength_nm": 700, "reflectance_percent": 13}, "interband_ε2": {"0.5 eV": 15, "0.75 eV": 5.5, "1 eV": 2.6, "1.25 eV": 1.4, "1.5 eV": 0.92, "2 eV": 1.9, "3 eV": 7.1, "5 eV": 3.9}, "colour_CIELAB": {"L*": 54, "a*": -5, "b*": -6, "C*": 8}, "sunlight_absorbed_by_an_opaque_piece_percent": 59, "daylight_through_a_10_nm_film_percent": 66, "width_of_hyperbolic_range_eV": 0.45, "absorption_of_a_small_sphere_in_water_um2_per_um3": {"400 to 700 nm": 10, "700 to 1350 nm": 21}, "mean_interband_ε2_from_800_to_2500_nm": 3.9}, "structure": {"origin_choice": 2, "cell": {"a": 3.79, "c": 8.279}, "sites": [["Sr", "2c", 0.25, 0.25, 0.3411], ["Ni", "2a", 0.75, 0.25, 0], ["P", "2c", 0.25, 0.25, 0.8518], ["N", "2c", 0.25, 0.25, 0.6531]], "relaxed_in": "r²SCAN", "starting_structure": "a guess, made by putting other elements into another crystal's structure, and relaxing or resizing it with learned potentials"}, "ground_state": {"method": "r²SCAN", "program": "dft", "energy_above_hull_meV_per_atom": 0, "magnetic_order": "none"}, "notes_on_the_results": {"notes": ["The free electrons' plasma energy is 3.63 eV (4.3 across c and 1.8 along c). The plasmon is given for light polarised across c, where the crystal conducts best. With the transitions between bands, the lowest plasmon lies at 1.67 eV, where that polarisation's ε₁ rises through zero and ε₂, with the free electrons' part, is 1.1. By axis, the lowest plasmons are: 1.67 eV across c and none under 8 eV (a zero at 0.91 eV is too damped) along c.", "Up to 8 eV, the mean ε₂ of the transitions between bands has local peaks of 8.4 at 4.0 eV and 5.1 at 6.6 eV. For light polarised across c, the ε₂ of the transitions between bands is already over 1 at 0.3 eV, the lowest energy that is looked at, so no onset is given. But it falls under 1 higher up. Counting only energies below 5 eV, it stays there longest from 1.23 eV, and that stretch ends at 1.79 eV. It stays under 1 from the plasmon up to 1.79 eV, which is a clear window of 0.12 eV.", "At 633 nm, by axis, ε is 2.8 + 1.8i across c and 11 + 2.0i along c. Depending on the polarisation, it reflects 11% across c and 29% along c, a contrast of 19 points by the unrounded values.", "Between 0.5 and 5 eV, a small sphere of it in water absorbs with its most prominent peak at 1.45 eV, where its cross-section for each volume is 86 μm² per μm³ and ε is −3.3 + 1.2i for the polarisation that absorbs most. The sphere's plasmon needs ε₁ near −3.5 and a small ε₂.", "From 1.14 eV to 1.59 eV the crystal is hyperbolic: ε₁ is negative for one polarisation and positive for another, and in both larger in size than ε₂. The loss matters least at 1.42 eV, where ε is −3.9 + 1.3i across c and 6.1 + 2.0i along c. Its lower end is set by the positive ε₁, and just beyond it ε is 3.3 + 3.3i along c. Its upper end is set by the negative ε₁, and just beyond it ε is −0.93 + 1.0i across c."]}, "run_times": {"this_property": ["r²SCAN single point with independent-particle optics (8 atoms, 486 k-points, 57 empty bands): 4.7 min on 4 vCPUs (AMD EPYC)."]}}